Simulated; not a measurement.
{"formula": "Sc3AuN", "space_group": "Pm-3m", "property": "Bader charges", "method": {"name": "r²SCAN, with Bader's analysis of the density", "program": "our DFT code", "known_error": "In our tests on over 100 crystals, our DFT code's and VASP's mean charges of an element differed by 0.01 e in the median, and by about 0.3 e at most, in perchlorates, where our DFT code's match a calculation with all the electrons."}, "notes": ["A Bader charge is not an oxidation state: in a salt it's usually smaller, and in an alloy it also counts how the atoms share the space.", "Our own script averages the atoms' charges, and gives any maximum of the density on a bond between two like atoms of a non-metal or metalloid to those atoms.", "Electrons between the atoms, as in an electride, count as an atom's unless the density has a maximum there.", "The values leave out spin–orbit coupling."], "caution": "The crystal's structure or ground state is in some doubt; see the notes after the results.", "values": {"mean_charges_e": {"Sc": 1.61, "Au": -2.81, "N": -2.01}, "mean_basin_volumes_Å3": {"Sc": 11.1, "Au": 37.1, "N": 13.9}}, "structure": {"cell": {"a": 4.383}, "sites": [["Sc", "3c", 0, 0.5, 0.5], ["Au", "1a", 0, 0, 0], ["N", "1b", 0.5, 0.5, 0.5]], "relaxed_in": "r²SCAN", "starting_structure": "a calculated one from the Open Quantum Materials Database"}, "ground_state": {"method": "r²SCAN", "program": "our DFT code", "energy_above_hull_meV_per_atom": 44, "magnetic_order": "ferromagnetic", "kind_of_order_is_decided_in_this_method": false}, "notes_on_the_results": {"notes": ["The remaining notes are on the crystal's structure and ground state.", "The crystal lies 44 meV per atom above another structure of this formula, one from OQMD in space group Imma.", "The magnetic order is undecided, since the lowest states are too close to rank with confidence. DFT often gives a metal weak moments that the real one lacks, so this one's may not be real."]}, "run_times": {"this_property": ["Our DFT code, r²SCAN single point with Bader charges (5 atoms, 11×11×11 k-mesh, spin-polarised): 31 s on 4 vCPUs (Intel Xeon)."]}}